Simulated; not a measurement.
{"formula": "Mn2Pd8Pt", "space_group": "C2/m", "property": "plasma frequency and Fermi velocity", "method": {"name": "r²SCAN", "program": "The DFT code and BoltzTraP2 26.3.1", "known_error": "In our tests on 28 metals, its plasma frequencies missed the measured ones by 13% in the median and were mostly too high, most of all in the magnets Fe and FeSn, at 1.7 and 2.6 times the measured."}, "notes": ["BoltzTraP2 interpolated the bands from 15940 irreducible k-points. The sums over the Fermi surface are at 300 K, without spin–orbit coupling. The plasma frequency is Drude's, unscreened. All electrons are taken to have one mean free path λ, which isn't calculated. Correlations that make electrons heavier are left out.", "These are the figures of the magnetic order that is given, and can change much with that order.", "The remaining notes are on the crystal's structure and ground state.", "r²SCAN can give a metal moments that are too large, or that the real one lacks, and can choose the wrong order."], "values": {"plasma_frequency_eV": 3.66, "rms_fermi_velocity_1e5_m_per_s": 2.76, "resistivity_times_mean_free_path_1e-16_ohm_m2": 12.4, "lowest_plasma_frequency_eV": 3.15, "highest_plasma_frequency_eV": 3.99, "resistivity_times_mean_free_path_along_best_axis_1e-16_ohm_m2": 10.0, "resistivity_times_mean_free_path_along_worst_axis_1e-16_ohm_m2": 16.0}, "structure": {"cell": {"a": 14.02, "b": 3.931, "c": 6.163, "beta": 105.38}, "sites": [["Mn", "4i", 0.275, 0, 0.3552], ["Pd", "4i", 0.0959, 0, 0.4583], ["Pd", "4i", 0.1812, 0, 0.9125], ["Pd", "4i", 0.3584, 0, 0.8053], ["Pd", "4i", 0.4546, 0, 0.2707], ["Pt", "2a", 0, 0, 0]], "relaxed_in": "r²SCAN", "starting_structure": "a calculated one from the Alexandria database"}, "ground_state": {"method": "r²SCAN", "program": "dft", "energy_above_hull_meV_per_atom": 35, "magnetic_order": "antiferromagnetic"}, "notes_on_the_results": {"notes": ["The plasma frequency is 3.99 eV along b, 3.79 at 7° from c and 3.15 at 7° from the normal to the bc plane, with a root mean square of 3.66. On their own k-mesh, these sums have 1.00 states per eV and atom at the Fermi level.", "The resistivity times λ is 10.0 × 10⁻¹⁶ Ω m² along b, 12.5 at 2° from the normal to the ab plane and 16.0 at 2° from a, with a harmonic mean of 12.4."]}, "run_times": {"this_property": ["r²SCAN single point with band energies, 73 runs (11 atoms, 600 k-points, spin-polarised): from 50 s (bands at 128 k-points) to 3.6 min (bands at 419 k-points) on 16 vCPUs, summing to 1.8 h.", "BoltzTraP2, band interpolation and Boltzmann transport, 4 runs (11 atoms, 16 bands): from 10 s (128 irreducible k-points) to 62 s (2,740 irreducible k-points) on 4 vCPUs (AMD EPYC), summing to 1.8 min.", "BoltzTraP2, band interpolation and Boltzmann transport, 2 runs (11 atoms, 16 bands): 4.0 min (7,352 irreducible k-points) and 23 min (15,940 irreducible k-points) on 32 vCPUs.", "Together these used 43 vCPU-hours."]}}